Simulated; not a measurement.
{"formula": "Sc5Al2Sb", "space_group": "I4/mcm", "property": "electric field gradients and quadrupole couplings", "method": {"name": "r²SCAN", "program": "dft", "known_error": "In our tests on 74 crystals, 83 quadrupole couplings of various elements lay typically 10% from the measured ones, and within 25% four times in five, though small ones can be far off."}, "notes": ["The gradients are for atoms at rest. Vzz is the tensor's principal value of largest size. A coupling is the size of eQVzz/h, for the isotope's tabulated quadrupole moment Q (Stone, IAEA, INDC(NDS)-0833, 2021). A site's number counts its element's sites in the structure's order.", "Spin–orbit coupling is left out, which can move the gradients at and beside Sb. In our tests it moved some heavy elements' by next to nothing, and Bi's in Bi₂Se₃ by over half."], "caution": "Some of these results are doubtful; see the notes after them.", "values": {"sites": {"Sc1": {"Vzz_1e21_V_per_m2": 4.85, "asymmetry": 0.0, "isotope": "45Sc", "quadrupole_coupling_size_MHz": 25.8, "highest_NQR_line_MHz": 5.52}, "Sc2": {"Vzz_1e21_V_per_m2": -2.12, "asymmetry": 0.5, "isotope": "45Sc", "quadrupole_coupling_size_MHz": 11.3, "highest_NQR_line_MHz": 2.35}, "Al": {"Vzz_1e21_V_per_m2": -1.5, "asymmetry": 0.62, "isotope": "27Al", "quadrupole_coupling_size_MHz": 5.3, "highest_NQR_line_MHz": 1.49}, "Sb": {"Vzz_1e21_V_per_m2": -8.82, "asymmetry": 0.0, "Vzz_axis": "along c (towards a neighbouring Sc)", "isotope": "121Sb", "quadrupole_coupling_size_MHz": 116, "highest_NQR_line_MHz": 34.8}}}, "structure": {"cell": {"a": 7.656, "c": 11.921}, "sites": [["Sc", "4c", 0, 0, 0], ["Sc", "16l", 0.1565, 0.6565, 0.1482], ["Al", "8h", 0.3617, 0.8617, 0], ["Sb", "4a", 0, 0, 0.25]], "relaxed_in": "r²SCAN", "starting_structure": "a calculated one from the Alexandria database"}, "ground_state": {"method": "r²SCAN", "program": "dft", "energy_above_hull_meV_per_atom": 35, "magnetic_order": "none"}, "notes_on_the_results": {"notes": ["By Löwdin's projections, Sb's p orbital along the axis of Vzz holds 1.38 electrons, and the two across it 1.33 each on average. These counts move charge from anions to cations, so they compare only between sites with like neighbours, and to about 0.03 electron. In our tests an imbalance of under 0.2 electron followed the gradient poorly.", "At Sc1, Sc2 and Al, a coarser mesh of k-points may change the gradient by up to a quarter, or by 0.04 × 10²¹ V/m² where it is small."]}, "run_times": {"this_property": ["r²SCAN single point with electric field gradients (16 atoms, 600 k-points): 11 s on 16 vCPUs (AMD EPYC).", "r²SCAN single point with electric field gradients (16 atoms, 245 k-points): 22 s on 4 vCPUs (AMD EPYC).", "r²SCAN single point (16 atoms, 245 k-points): 31 s on 4 vCPUs (AMD EPYC).", "Together these used 6.5 vCPU-minutes."]}}